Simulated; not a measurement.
{"series": "Exchange of Me in SiMe2Cl2 with a co-reactant, in the gas", "what_changes": "the co-reactant", "about": "These values are gathered from the members' own records, and the series may have further members that aren't given here. A pair of members is compared in the methods that have both. The methods disagree on it if two put it in opposite orders, each by more than any stated margin, and it's otherwise too close to tell if one is within that margin. Signs are counted likewise. A percentage is null where the mean size is within the margin. Agreement between methods doesn't show that they're right.", "quantities": [{"quantity": "the reaction's enthalpy at 298 K, in kJ/mol", "methods_and_checks": ["Single points, in Gaussian bases, on PBE0-D3(BJ) structures, with shared vibrational and spin–orbit terms. CCSD(T) is in a triple-zeta basis, with MP2's correction to quadruple zeta. A member may never have been made. The check that follows covers only the members that are marked as within it. On 30 measured exchange enthalpies (nearly all the mean, per ligand, of replacing all of a centre's halides, methyls or hydrides with HF or water), ωB97M-V is off by a mean of 5 kJ/mol (11%), and passes the marks that were set beforehand."], "members": [{"member": "HF, which leaves F on the centre and gives H–Me", "note": "It's within the check.", "ωB97M-V": -133.9, "PBE0-D3(BJ)": -124.7, "r²SCAN-D4": -140.1, "ωB97M(2)": -134.1, "CCSD(T)": -135.5}, {"member": "NH3, which leaves NH2 on the centre and gives H–Me", "note": "It's within the check.", "ωB97M-V": -58.2, "PBE0-D3(BJ)": -54.4, "r²SCAN-D4": -59.7, "ωB97M(2)": -58.6, "CCSD(T)": -59.3}, {"member": "H2O, which leaves OH on the centre and gives H–Me", "note": "It's within the check.", "ωB97M-V": -101.1, "PBE0-D3(BJ)": -94.4, "r²SCAN-D4": -105.6, "ωB97M(2)": -101.6, "CCSD(T)": -102.4}], "agreement": {"margin": 4.0, "all methods": {"on_each_member's_sign": {"agree": 3, "disagree": 0}, "on_each_pair's_order": {"agree": 3, "disagree": 0}}, "PBE0-D3(BJ) against ωB97M-V": {"on_each_member's_sign": {"agree": 3, "disagree": 0}, "on_each_pair's_order": {"agree": 3, "disagree": 0}, "mean_difference": 6.57, "mean_absolute_difference_as_percent_of_the_mean_size": 6.7, "mean_absolute_difference_in_changes_between_members_as_percent_of_their_mean_size": 7.1}, "r²SCAN-D4 against ωB97M-V": {"on_each_member's_sign": {"agree": 3, "disagree": 0}, "on_each_pair's_order": {"agree": 3, "disagree": 0}, "mean_difference": -4.07, "mean_absolute_difference_as_percent_of_the_mean_size": 4.2, "mean_absolute_difference_in_changes_between_members_as_percent_of_their_mean_size": 6.2}, "ωB97M(2) against ωB97M-V": {"on_each_member's_sign": {"agree": 3, "disagree": 0}, "on_each_pair's_order": {"agree": 3, "disagree": 0}, "mean_difference": -0.367, "mean_absolute_difference_as_percent_of_the_mean_size": 0.4, "mean_absolute_difference_in_changes_between_members_as_percent_of_their_mean_size": 0.4}, "CCSD(T) against ωB97M-V": {"on_each_member's_sign": {"agree": 3, "disagree": 0}, "on_each_pair's_order": {"agree": 3, "disagree": 0}, "mean_difference": -1.33, "mean_absolute_difference_as_percent_of_the_mean_size": 1.4, "mean_absolute_difference_in_changes_between_members_as_percent_of_their_mean_size": 0.7}}}, {"quantity": "the saddle point's enthalpy over the separate reactants at 298 K, in kJ/mol", "methods_and_checks": ["Single points, in Gaussian bases, on PBE0-D3(BJ) structures, with shared vibrational and spin–orbit terms. CCSD(T) is in a triple-zeta basis, with MP2's correction to quadruple zeta. A member may never have been made. The check that follows covers only the members that are marked as within it. A check on 9 measured activation energies (of β-hydride elimination from alkyls of B, Al and Ga, and of the decay of SiH4, Si2H6 and GeH4) missed its marks, as only 5 gave a saddle in PBE0. With ωB97M-V added for such saddles, 9 of the same cases give one, and ωB97M-V is off by a mean of 10 kJ/mol (6.3%), and most on Si2H6, whose saddle lies under its products. Its changes between like molecules are 83% off, and too few are clear for a verdict. Any complex of the two reactants isn't calculated here. Where a Lewis acid meets a base such as NH3 or H2O, the barrier from their complex can be higher by 100 kJ/mol or more."], "members": [{"member": "HF, which leaves F on the centre and gives H–Me", "ωB97M-V": 151.1, "PBE0-D3(BJ)": 146.2, "r²SCAN-D4": 135.3, "ωB97M(2)": 160.3, "CCSD(T)": 165.5}, {"member": "NH3, which leaves NH2 on the centre and gives H–Me", "ωB97M-V": 199.8, "PBE0-D3(BJ)": 186.8, "r²SCAN-D4": 185.8, "ωB97M(2)": 206.8, "CCSD(T)": 207.3}, {"member": "H2O, which leaves OH on the centre and gives H–Me", "ωB97M-V": 185.6, "PBE0-D3(BJ)": 176.4, "r²SCAN-D4": 169.6, "ωB97M(2)": 193.7, "CCSD(T)": 195.5}], "agreement": {"margin": 4.0, "all methods": {"on_each_member's_sign": {"agree": 3, "disagree": 0}, "on_each_pair's_order": {"agree": 3, "disagree": 0}}, "PBE0-D3(BJ) against ωB97M-V": {"on_each_member's_sign": {"agree": 3, "disagree": 0}, "on_each_pair's_order": {"agree": 3, "disagree": 0}, "mean_difference": -9.03, "mean_absolute_difference_as_percent_of_the_mean_size": 5.1, "mean_absolute_difference_in_changes_between_members_as_percent_of_their_mean_size": 16.6}, "r²SCAN-D4 against ωB97M-V": {"on_each_member's_sign": {"agree": 3, "disagree": 0}, "on_each_pair's_order": {"agree": 3, "disagree": 0}, "mean_difference": -15.3, "mean_absolute_difference_as_percent_of_the_mean_size": 8.5, "mean_absolute_difference_in_changes_between_members_as_percent_of_their_mean_size": 4.1}, "ωB97M(2) against ωB97M-V": {"on_each_member's_sign": {"agree": 3, "disagree": 0}, "on_each_pair's_order": {"agree": 3, "disagree": 0}, "mean_difference": 8.1, "mean_absolute_difference_as_percent_of_the_mean_size": 4.5, "mean_absolute_difference_in_changes_between_members_as_percent_of_their_mean_size": 4.5}, "CCSD(T) against ωB97M-V": {"on_each_member's_sign": {"agree": 3, "disagree": 0}, "on_each_pair's_order": {"agree": 3, "disagree": 0}, "mean_difference": 10.6, "mean_absolute_difference_as_percent_of_the_mean_size": 5.9, "mean_absolute_difference_in_changes_between_members_as_percent_of_their_mean_size": 14.2}}}]}